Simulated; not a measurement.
{"molecule": "BiI3", "what": "The cross section and rate for the ionisation of bismuth triiodide by electrons, with its polarisability, in the gas", "formula": "BiI3", "about": "Each species is calculated as one molecule in vacuum, in its lowest form found. Molecules are chosen to fill series, and some have never been made.", "series": ["The ions of MI3, in the gas", "The ions of BiX3, in the gas", "The ions of BiIₙ, in the gas"], "method": {"structure": "The lowest form found of the neutral, a singlet, from starts that the learned potential OrbMol-v2 proposed. It was relaxed in ωB97X-D3(BJ), in PySCF.", "cross_section": "The binary-encounter-Bethe (BEB) model of Kim and Rudd (Phys. Rev. A 50, 3954), a formula with no fitted constant, on the binding and kinetic energies of Hartree–Fock orbitals from PySCF 2.15.1. Those are in def2-TZVP. The level with the largest share (91%) of the orbital that ωB97X-D3(BJ)'s ion lacks is moved to ωB97M-V's vertical ionisation energy, as is any that lies above that, and the others keep Hartree–Fock's energies, which are often too deep. The rates depend strongly on those levels, so they're rougher than the peak. It's the total over all the ions that a collision gives, but leaves out excitation followed by autoionisation. Orbitals of like energies are listed together. Atoms beyond Ne have that basis uncontracted, and SBKJC core potentials, after Huo and Kim (Chem. Phys. Lett. 319, 576). Ionisation from those cores is left out.", "on_G₀W₀'s_levels": "The same sum, on ωB97X-D3(BJ)'s orbitals in that basis, with their binding energies from PySCF's G₀W₀ (density-fitted, by analytic continuation), and with no level moved. Each estimates a band of the photoelectron spectrum, without spin–orbit coupling, though beyond about 20 eV a real band often breaks up into satellites. Levels that DFT puts deeper than 40 eV only keep DFT's energies, and are marked so. A level's make-up is Löwdin's, in the free atoms' orbitals.", "dipole_and_polarisability": "ωB97M-V without its VV10 term, in PySCF, with all electrons in x2c-TZVPPall and diffuse functions. The polarisability is the electronic part alone, from the dipole in small static fields."}, "checks_against_measurements": ["On 13 measured peak cross sections of main-group molecules (etchants, CO2 and halides of Si, Ga, Ge and Sn), BEB on Hartree–Fock's levels is off by a mean of 1.54 Å² (20.6%), and it misses the limits that were set beforehand (20% in values, 50% in their differences, and 85% of those with the right sign). Its mean signed error is -9.8%, and its largest is 3.71 Å². Its differences between related molecules are 38% off, and 10 of the 11 that are clearly not zero have the right sign. On those 13, BEB on G₀W₀'s levels is off by 22.7%, and misses the limits too. On 7 more (alcohols, oxides of nitrogen and C2H2), which are too few to judge, the two are off by 12.5% and 20.6%, or 16.1% and 19.5% with a rough value for SiMe4.", "The rates, and the cross sections away from the peak, aren't checked.", "On 240 measured photoelectron bands up to 20 eV, of 50 small closed-shell molecules with no metal (matched in order), G₀W₀ is off by a mean of 0.24 eV (1.6%) and at most 1.0 eV, which passes the limit of 3% that was set beforehand. On 58 measured first bands of closed shells, many with heavy atoms, G₀W₀ is off by a mean of 0.15 eV (1.3%) and at most 0.5 eV, which passes the limit of 3% that was set beforehand. Radicals' aren't checked.", "On 16 measured polarisabilities (of hydrides, halides, three metallocenes and OsO4), ωB97M-V is off by a mean of 0.31 Å³ (3.6%), which passes the limit of 6% that was set beforehand, as do its trends. It had no case like this one, so this counts as unchecked."], "vertical_ionisation_energy_eV": {"ωB97M-V": 9.1, "PBE0-D3(BJ)": 8.88, "r²SCAN-D4": 8.77, "B2GP-PLYP-D3(BJ)": 8.94, "CCSD(T)": 8.98}, "Hartree–Fock_orbitals_[binding_eV,kinetic_eV,electrons]": [[9.6, 13.8, 2, "moved to the ionisation energy"], [10.0, 13.9, 6], [10.7, 12.4, 4], [11.9, 10.7, 2], [12.5, 11.8, 4], [20.0, 11.2, 2], [24.2, 10.2, 4], [25.9, 7.8, 2]], "BEB_cross_section_Å²": {"10 eV": 0.234, "12 eV": 2.4, "15 eV": 6.68, "20 eV": 11.9, "30 eV": 17.5, "50 eV": 20.2, "70 eV": 19.7, "100 eV": 17.8, "200 eV": 12.7, "500 eV": 6.88, "1000 eV": 4.03}, "its_peak": {"eV": 52, "Å²": 20.3}, "BEB_rate_coefficient_for_Maxwellian_electrons_m³_per_s": {"kT = 2 eV": {"value": 1.2e-15, "with_the_methods'_highest_and_lowest_ionisation_energies": [1.2e-15, 1.2e-15]}, "kT = 3 eV": {"value": 8.2e-15, "with_the_methods'_highest_and_lowest_ionisation_energies": [8.2e-15, 8.5e-15]}, "kT = 5 eV": {"value": 4.5e-14, "with_the_methods'_highest_and_lowest_ionisation_energies": [4.5e-14, 4.6e-14]}, "kT = 10 eV": {"value": 1.9e-13, "with_the_methods'_highest_and_lowest_ionisation_energies": [1.9e-13, 1.9e-13]}}, "on_G₀W₀'s_levels": {"G₀W₀_levels_[binding_eV,kinetic_eV,electrons,make-up]": [[9.5, 14.1, 8, "94% I 5p"], [10.2, 12.6, 4, "99% I 5p"], [11.3, 10.7, 2, "63% I 5p, 31% Bi 6p"], [11.9, 11.8, 4, "67% I 5p, 27% Bi 6p"], [18.2, 11.7, 2, "47% Bi 6s, 39% I 5s"], [21.0, 10.4, 4, "91% I 5s"], [22.5, 7.8, 2, "56% I 5s, 35% Bi 6s"]], "BEB_cross_section_Å²": {"10 eV": 0.456, "12 eV": 3.19, "15 eV": 7.92, "20 eV": 13.5, "30 eV": 19.5, "50 eV": 22.2, "70 eV": 21.4, "100 eV": 19.3, "200 eV": 13.7, "500 eV": 7.36, "1000 eV": 4.3}, "its_peak": {"eV": 50, "Å²": 22.2}, "BEB_rate_coefficient_for_Maxwellian_electrons_m³_per_s": {"kT = 2 eV": 1.4e-15, "kT = 3 eV": 9.9e-15, "kT = 5 eV": 5.2e-14, "kT = 10 eV": 2.1e-13}, "agreement": "Its first level, at 9.38 eV, is 1% below ωB97M-V's vertical ionisation energy without its spin–orbit shift. Its peak is 10% above that on Hartree–Fock's levels, and its rate at kT = 3 eV is 20% above theirs."}, "in_ωB97M-V": {"dipole_moment_D": 2.5, "mean_polarisability_Å³": 23.4}, "atoms_in_ωB97X-D3(BJ)_Å": "Bi 0.000 0.000 0.000; I 2.234 -1.419 -0.681; I 1.189 2.435 0.354; I -0.152 -0.754 2.623", "run_times": ["ωB97X-D3(BJ) relaxations of a neutral species, with its vibrations, and its single points in four functionals and with spin–orbit coupling, and its ions at that structure, its Hartree–Fock orbitals and its dipole in small fields, in PySCF (4 atoms): 1,148 s on 8 vCPUs (AMD EPYC).", "ωB97X-D3(BJ) single points of a neutral and its cation, with the neutral's Hartree–Fock orbitals and G0W0 levels, in PySCF (4 atoms): 258 s on 8 vCPUs (AMD EPYC)."]}